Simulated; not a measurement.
{"formula": "Zr2IrPt", "space_group": "Pmc2_1", "property": "optical response and colour of a metal", "method": {"name": "r²SCAN", "program": "dft", "known_error": "In our tests on 21 metals, its reflectance near 633 nm missed the measured one by 4 percentage points in the median, but by 19 to 28 in copper, TiN and AuAl₂, and in an earlier test by 38 in VN."}, "notes": ["The spectrum is that of independent particles, without local fields or spin–orbit coupling. The free electrons' damping isn't calculated, but taken as 0.1 eV. The transitions between bands are smeared by 0.1 eV, and their lifetimes, which would smooth peaks and dips, are left out.", "A reflectance is a flat surface's at normal incidence, and the colour is that of its mirror reflection in daylight. They and ε are means over polarisations. The film is free-standing and has that mean ε, and the sunlight is AM1.5G. The sphere is far smaller than the wavelength, and a value for a range is a mean over photon energy. The dip is the lowest clear local minimum from 390 to 750 nm, and its place is only rough.", "The lowest plasmon is taken as the first energy at which ε₁ rises through zero with an ε₂ under 2, or under 5 if that zero is sharp. The strongest peak of energy loss can lie far higher. Over 8 eV ε₁ often grazes zero, so the plasmon can be many eV wide, and another zero could have counted. Its energy hasn't been tested against measurement."], "structure": {"cell": {"a": 4.377, "b": 5.435, "c": 6.314}, "sites": [["Zr", "2a", 0, 0.1151, 0], ["Zr", "2b", 0.5, 0.3956, 0.353], ["Ir", "2a", 0, 0.4193, 0.6315], ["Pt", "2b", 0.5, 0.0884, 0.7197]], "relaxed_in": "r²SCAN", "starting_structure": "a guess, made by putting other elements into another crystal's structure, and relaxing or resizing it with learned potentials"}, "values": {"unscreened_plasma_energy_of_free_electrons_eV": 3.35, "least_unscreened_plasma_energy_over_polarisations_eV": 3.01, "polarisation_of_plasmon_and_onset": "along c", "lowest_plasmon_eV": 13.72, "interband_onset_eV": null, "reflectance_percent": {"450 nm": 51, "550 nm": 50, "633 nm": 48, "650 nm": 47}, "permittivity_at_633_nm": {"ε1": 9.6, "ε2": 18}, "dip_in_reflectance": {"wavelength_nm": 670, "reflectance_percent": 47}, "interband_ε2": {"0.5 eV": 63, "0.75 eV": 41, "1 eV": 32, "1.25 eV": 22, "1.5 eV": 19, "2 eV": 19, "3 eV": 18, "5 eV": 13}, "colour_CIELAB": {"L*": 76, "a*": -1, "b*": -2, "C*": 2}, "sunlight_absorbed_by_an_opaque_piece_percent": 46, "daylight_through_a_10_nm_film_percent": 22, "width_of_hyperbolic_range_eV": 0.0, "absorption_of_a_small_sphere_in_water_um2_per_um3": {"400 to 700 nm": 11, "700 to 1350 nm": 5.8}, "mean_interband_ε2_from_800_to_2500_nm": 33}, "ground_state": {"method": "r²SCAN", "program": "dft", "energy_above_hull_meV_per_atom": 8, "magnetic_order": "none"}, "notes_on_the_results": {"notes": ["The free electrons' plasma energy is 3.35 eV (3.0 along a, 3.4 along b and 3.6 along c). The plasmon is given for light polarised along c, where the crystal conducts best. That polarisation's ε₁ first rises through zero at 1.71 eV, but with an ε₂ of 20 that is too damped to count as a plasmon. The lowest zero that is sharp, or has little loss, is the plasmon at 13.72 eV.", "Up to 8 eV, the mean ε₂ of the transitions between bands has a local peak of 21 at 2.5 eV. For light polarised along c, the ε₂ of the transitions between bands is already over 1 at 0.3 eV, the lowest energy that is looked at, so no onset is given. A clear window, in which it stays under 1 just above the plasmon, is looked for only where the plasmon lies under 5 eV.", "At 633 nm, depending on the polarisation, it reflects 47% along a, 46% along b and 50% along c, a contrast of 4 points.", "The absorption of a small sphere of it in water has no strong, clear peak between 0.5 and 5 eV, but rises to 41 μm² per μm³ by 5 eV. The sphere's plasmon needs ε₁ near −3.5 and a small ε₂.", "From 1.18 eV to 1.70 eV, ε₁ is negative for one polarisation and positive for another, and that is the widest of several such stretches. But to count as hyperbolic it has to be larger in size than ε₂ in both, and no such range is 0.05 eV wide. Within that stretch it comes nearest at 1.31 eV, where ε is 4.5 + 16i along a, 3.3 + 20i along b and −7.0 + 27i along c."]}, "run_times": {"this_property": ["r²SCAN single point with independent-particle optics (8 atoms, 420 k-points, 85 empty bands): 48 min on 4 vCPUs (AMD EPYC)."]}}